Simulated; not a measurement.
{"material": "amorphous SiO₂/largely crystalline HfO₂ with an oxide layer of 75% Zr and 25% Dy", "family": "dipole layers between amorphous silica and largely crystalline hafnia", "design": {"dopant": "Dy", "codopant": "Zr", "share": 75}, "added_cations_1e14_per_cm2": {"Dy": 1.81, "Zr": 5.44}, "method": "Learned potentials made this structure. NEP89 quenched the two films, and PET-MAD relaxed them, and then, with every mass set to 25 u, melted the middle of the stack at 5000 K, held it at 3200 K for 4.5 ps, cooled it to 1400 K in 9 ps and then to 100 K, and relaxed it. r²SCAN in our DFT code at 500 eV (PAW, Γ point, dipole correction) then relaxed it for up to 12 steps, towards 0.12 eV/Å. Atoms tagged 0 stayed where the potentials put them, and those tagged 2 moved as one body. The undoped stacks' and crystalline oxides' values were calculated beforehand in our DFT code, with the same PAW files. A threshold shift is the vacuum step of a blank, which is the same stack with a layer of HfO₂, less this stack's. The learned potential is poor for open 4f shells, so it melted Y in place of Dy, and only the DFT relaxation tells the two apart. There Dy is trivalent, with its 4f electrons held in the core, so their levels are left out of the gap.", "check_against_measurements": "This method missed its check: for six elements, differences between mean shifts were 0.32 V off, where 0.25 was allowed and predicting no change gives 0.44. That supports a large change's direction, and not its size. The other quantities are unchecked. Measured with Dy alone, in other stacks: about −0.25 V from a 1 nm cap, of which an unknown share reached the interface (Van Elshocht et al., Journal of Vacuum Science and Technology B 27, 209, 2009). No measured shift was compared for Zr.", "limits": "There is no silicon channel, gate metal or fixed charge, and the layer was put at the interface by hand. The potentials have no explicit long-range electrostatics. PET-MAD's energies favour large dipoles more than r²SCAN's do, so it probably exaggerates differences between layers. The slab's free faces can set its gap. The melt's height is fixed by an assumed volume for each oxide, which the added thickness mostly repeats.", "note": "This is one small glass. Its step scatters from glass to glass by 0.6 to 1.2 V, depending on the layer, so only the mean of many is a prediction. A state's shares are as our DFT code divides it among the atoms, and another division would give other shares.", "caution": "Some of these results are doubtful; see the notes after them.", "zero_of_the_shifts": "The blank only adds HfO₂ to HfO₂, which should shift nothing, yet its vacuum step lies 0.26 ± 0.05 V from that of the stack with no layer, for an unknown cause. So the zero of these shifts is unsure by about that much, and those from the blank were mostly more negative than the measured ones. This layer's mean shift is negative from the blank and positive from the stack with no layer, so the calculation doesn't show which way it moves a threshold.", "threshold_shift_of_all_cells_V": {"mean": -0.199, "standard_error": 0.063, "cells": 128, "mean_from_the_stack_with_no_layer": 0.065}, "r2SCAN": {"vacuum_step_hafnia_less_silica_eV": -2.47, "slab_gap_eV": 3.457, "highest_filled_state_shares": {"Si": 0.03, "O": 0.95, "Hf": 0.0, "Dy": 0.02, "Zr": 0.0}, "lowest_empty_state_shares": {"Si": 0.0, "O": 0.39, "Hf": 0.55, "Dy": 0.0, "Zr": 0.06}, "threshold_shift_V": 0.629, "largest_force_left_eV_per_angstrom": 0.086, "dopants": {"Dy": {"effective_coordination_number": 5.42, "oxygen_bond_angstrom": 2.276, "share_of_its_oxygens_on_Si": 0.33, "share_of_its_oxygens_on_Hf": 0.67}, "Zr": {"effective_coordination_number": 4.56, "oxygen_bond_angstrom": 2.035, "share_of_its_oxygens_on_Si": 0.14, "share_of_its_oxygens_on_Hf": 0.68}}, "Si_O_Si_bridges": 44, "oxygens_on_one_Si": 8, "O_O_bonds": 0}, "structure_from_the_learned_potentials": {"cell_angstrom": [10.5, 10.5, 29.0], "elements": "Si O O O O Si Si O O O Si O Si O O Si Si O Si Si O O O O O O O Si O O Si O O O O O O O Si O Si Si O O Si O Si O O O O Si O O O O Si O O O Si O O Si O O Si O O Si Si Si O O O O Hf O O Hf Hf O O O O O Hf O O O O O Hf O O O Hf O O O O O O Hf O O Hf Hf Hf O O O O O Hf O O Hf Hf Hf O O Hf O O Hf O O O O Hf Hf O O Hf O Hf O Hf Hf O Hf Hf O O Dy O O O O O Zr Dy Zr O Zr O O O Zr Zr O Zr O O O O", "tags": "11111010010010001101010101001101001111001001101010010010000111100101101111211121121112111212112221221111212212122111111222222121212211222212222211111111111111111111111", "positions_angstrom": [[7.471, 3.23, 12.388], [9.734, 2.16, 10.469], [3.188, 8.76, 10.568], [10.452, 0.993, 12.678], [6.837, 4.462, 13.259], [1.683, 9.349, 5.788], [9.323, 6.591, 9.52], [3.358, 4.165, 8.383], [4.925, 0.256, 5.545], [9.1, 7.664, 10.755], [9.61, 0.079, 5.972], [5.833, 0.377, 8.012], [3.783, 1.65, 11.26], [0.012, 7.313, 8.664], [5.95, 8.423, 5.216], [5.747, 9.278, 8.282], [8.202, 2.109, 9.908], [3.996, 3.04, 12.019], [7.364, 8.308, 6.06], [6.554, 0.544, 11.825], [2.105, 6.207, 7.631], [9.593, 8.809, 13.241], [8.967, 1.576, 5.794], [9.001, 3.146, 12.881], [4.511, 8.769, 7.336], [5.561, 8.603, 9.74], [7.072, 8.589, 7.643], [4.584, 9.181, 5.742], [9.786, 5.211, 10.268], [2.522, 0.65, 11.661], [1.116, 0.447, 8.093], [5.023, 0.601, 11.373], [8.209, 4.13, 6.484], [3.106, 8.949, 5.064], [5.474, 5.627, 14.895], [2.518, 5.132, 13.961], [7.516, 0.751, 10.497], [6.926, 9.778, 12.726], [8.014, 2.541, 6.716], [8.266, 6.064, 8.384], [10.237, 10.276, 13.738], [0.682, 6.831, 7.259], [0.907, 7.991, 6.181], [0.899, 8.952, 11.626], [10.199, 7.94, 11.958], [1.533, 2.036, 8.078], [10.184, 2.442, 12.01], [8.243, 2.182, 8.288], [1.839, 5.327, 10.32], [2.145, 10.183, 7.1], [6.48, 2.259, 6.308], [2.032, 9.815, 10.862], [10.131, 0.107, 7.529], [10.202, 5.732, 6.603], [6.746, 1.866, 12.793], [7.892, 6.78, 5.891], [8.597, 5.654, 6.835], [3.987, 2.076, 7.118], [8.492, 9.428, 5.652], [0.318, 6.441, 12.289], [0.556, 5.148, 11.289], [3.895, 6.505, 9.352], [7.433, 3.341, 10.744], [5.31, 1.259, 6.749], [0.48, 10.253, 5.094], [3.586, 1.904, 9.668], [3.064, 2.584, 8.316], [1.266, 10.325, 9.542], [8.137, 6.179, 15.072], [2.675, 5.5, 8.951], [4.371, 7.649, 10.413], [6.99, 5.044, 14.839], [0.293, 5.418, 16.537], [5.346, 2.929, 17.9], [1.969, 9.303, 22.122], [7.207, 2.775, 19.683], [4.776, 6.884, 16.37], [7.232, 0.235, 20.264], [8.967, 9.303, 22.12], [3.641, 4.4, 18.554], [9.37, 6.865, 16.515], [3.719, 8.977, 23.934], [3.856, 0.183, 20.128], [1.918, 5.72, 18.754], [0.104, 2.747, 19.784], [1.964, 1.331, 21.92], [2.035, 7.225, 19.968], [0.152, 7.934, 20.121], [7.758, 8.735, 16.407], [5.468, 4.052, 22.12], [1.972, 9.086, 18.749], [8.969, 4.055, 22.124], [5.48, 1.591, 19.8], [0.718, 0.473, 17.343], [3.718, 1.284, 23.875], [0.217, 6.536, 23.885], [3.72, 10.416, 22.404], [7.204, 5.417, 20.227], [7.218, 6.535, 23.88], [1.969, 4.055, 22.119], [10.383, 5.335, 20.238], [5.558, 8.077, 18.006], [3.916, 7.992, 19.973], [5.585, 6.756, 19.824], [0.221, 3.725, 23.934], [8.817, 0.234, 18.19], [5.468, 7.831, 23.51], [0.217, 10.418, 22.405], [8.87, 6.716, 19.899], [7.217, 3.725, 23.936], [0.069, 0.187, 20.215], [0.217, 8.979, 23.933], [8.966, 1.331, 21.924], [3.794, 2.771, 19.858], [4.013, 9.413, 18.471], [0.479, 2.758, 15.529], [3.431, 5.32, 16.677], [8.913, 1.599, 19.783], [7.269, 9.32, 18.35], [8.967, 7.831, 23.511], [8.969, 6.582, 21.926], [3.719, 6.535, 23.882], [5.467, 2.58, 23.51], [5.466, 1.33, 21.924], [0.218, 1.285, 23.877], [10.472, 9.394, 18.64], [7.216, 8.976, 23.935], [8.988, 8.02, 18.323], [5.466, 6.578, 21.927], [6.076, 0.668, 15.381], [8.968, 2.58, 23.51], [1.967, 7.832, 23.514], [3.317, 0.361, 17.094], [3.93, 5.452, 20.272], [0.218, 5.17, 22.411], [5.469, 9.302, 22.118], [3.719, 5.169, 22.409], [7.219, 1.284, 23.881], [7.18, 4.092, 18.082], [7.219, 5.167, 22.408], [1.967, 6.582, 21.929], [1.968, 2.58, 23.506], [7.219, 10.418, 22.407], [3.718, 3.726, 23.934], [5.379, 8.266, 15.045], [4.345, 5.023, 12.854], [9.004, 2.904, 17.813], [4.713, 6.85, 11.761], [7.18, 8.03, 19.988], [1.972, 3.303, 17.961], [5.583, 5.547, 18.099], [1.852, 9.559, 16.215], [1.952, 1.566, 19.584], [2.066, 4.206, 15.539], [0.288, 8.37, 16.645], [0.25, 4.38, 18.466], [9.162, 0.301, 14.877], [1.189, 10.024, 14.439], [3.561, 2.79, 15.389], [9.788, 1.58, 16.374], [6.846, 9.486, 14.725], [0.759, 3.675, 11.967], [4.738, 1.652, 16.387], [5.675, 0.228, 18.201], [7.167, 3.946, 16.031], [8.718, 5.572, 18.079], [3.284, 8.206, 16.727]]}, "structure_after_r2SCAN": {"cell_angstrom": [10.5, 10.5, 29.0], "elements": "Si O O O O Si Si O O O Si O Si O O Si Si O Si Si O O O O O O O Si O O Si O O O O O O O Si O Si Si O O Si O Si O O O O Si O O O O Si O O O Si O O Si O O Si O O Si Si Si O O O O Hf O O Hf Hf O O O O O Hf O O O O O Hf O O O Hf O O O O O O Hf O O Hf Hf Hf O O O O O Hf O O Hf Hf Hf O O Hf O O Hf O O O O Hf Hf O O Hf O Hf O Hf Hf O Hf Hf O O Dy O O O O O Zr Dy Zr O Zr O O O Zr Zr O Zr O O O O", "tags": "11111010010010001101010101001101001111001001101010010010000111100101101111211121121112111212112221221111212212122111111222222121212211222212222211111111111111111111111", "positions_angstrom": [[7.375, 3.119, 12.319], [9.674, 2.163, 10.432], [3.136, 8.718, 10.544], [10.308, 0.958, 12.593], [6.652, 4.323, 13.148], [1.683, 9.349, 5.788], [9.329, 6.562, 9.497], [3.358, 4.165, 8.383], [4.925, 0.256, 5.545], [9.05, 7.609, 10.728], [9.61, 0.079, 5.972], [5.833, 0.377, 8.012], [3.755, 1.583, 11.247], [0.012, 7.313, 8.664], [5.95, 8.423, 5.216], [5.747, 9.278, 8.282], [8.154, 2.043, 9.872], [3.98, 2.944, 12.045], [7.364, 8.308, 6.06], [6.537, 0.424, 11.712], [2.105, 6.207, 7.631], [9.485, 8.733, 13.166], [8.967, 1.576, 5.794], [8.912, 3.17, 12.81], [4.511, 8.769, 7.336], [5.543, 8.607, 9.741], [7.072, 8.589, 7.643], [4.584, 9.181, 5.742], [9.826, 5.175, 10.211], [2.513, 0.578, 11.69], [1.116, 0.447, 8.093], [5.008, 0.55, 11.284], [8.209, 4.13, 6.484], [3.106, 8.949, 5.064], [5.274, 5.5, 14.768], [2.362, 5.11, 13.794], [7.515, 0.642, 10.41], [6.852, 9.607, 12.558], [8.014, 2.541, 6.716], [8.266, 6.064, 8.384], [10.067, 10.227, 13.622], [0.682, 6.831, 7.259], [0.907, 7.991, 6.181], [0.841, 8.923, 11.603], [10.153, 7.891, 11.908], [1.533, 2.036, 8.078], [10.099, 2.434, 11.968], [8.243, 2.182, 8.288], [1.887, 5.29, 10.357], [2.145, 10.183, 7.1], [6.48, 2.259, 6.308], [1.992, 9.778, 10.852], [10.131, 0.107, 7.529], [10.202, 5.732, 6.603], [6.798, 1.689, 12.74], [7.892, 6.78, 5.891], [8.597, 5.654, 6.835], [3.987, 2.076, 7.118], [8.492, 9.428, 5.652], [0.289, 6.407, 12.256], [0.557, 5.11, 11.271], [3.903, 6.496, 9.332], [7.309, 3.228, 10.688], [5.31, 1.259, 6.749], [0.48, 10.253, 5.094], [3.54, 1.894, 9.677], [3.064, 2.584, 8.316], [1.238, 10.335, 9.551], [7.92, 6.065, 14.906], [2.675, 5.5, 8.951], [4.354, 7.647, 10.392], [6.787, 4.92, 14.702], [0.064, 5.363, 16.358], [5.103, 2.842, 17.708], [1.711, 9.212, 21.896], [6.95, 2.665, 19.5], [4.53, 6.8, 16.179], [6.988, 0.122, 20.042], [8.71, 9.212, 21.894], [3.388, 4.302, 18.343], [9.132, 6.801, 16.324], [3.462, 8.885, 23.709], [3.606, 0.082, 19.936], [1.668, 5.633, 18.59], [-0.126, 2.644, 19.573], [1.707, 1.239, 21.694], [1.78, 7.161, 19.758], [-0.103, 7.842, 19.91], [7.513, 8.621, 16.211], [5.21, 3.96, 21.895], [1.724, 9.02, 18.545], [8.711, 3.964, 21.898], [5.219, 1.499, 19.589], [0.48, 0.43, 17.206], [3.46, 1.193, 23.649], [-0.04, 6.445, 23.659], [3.462, 10.324, 22.178], [6.952, 5.31, 20.006], [6.961, 6.444, 23.654], [1.712, 3.963, 21.893], [10.113, 5.231, 20.023], [5.317, 7.986, 17.804], [3.67, 7.898, 19.766], [5.33, 6.659, 19.605], [-0.037, 3.634, 23.708], [8.563, 0.152, 17.975], [5.21, 7.739, 23.285], [-0.04, 10.326, 22.179], [8.618, 6.621, 19.679], [6.959, 3.634, 23.71], [-0.19, 0.095, 20.013], [-0.04, 8.887, 23.708], [8.708, 1.24, 21.698], [3.532, 2.662, 19.635], [3.778, 9.327, 18.278], [0.23, 2.721, 15.362], [3.169, 5.266, 16.501], [8.675, 1.514, 19.571], [7.02, 9.232, 18.156], [8.71, 7.74, 23.285], [8.712, 6.491, 21.7], [3.462, 6.443, 23.657], [5.21, 2.488, 23.284], [5.208, 1.239, 21.698], [-0.04, 1.193, 23.651], [10.212, 9.311, 18.44], [6.959, 8.885, 23.709], [8.734, 7.942, 18.128], [5.208, 6.487, 21.701], [5.777, 0.514, 15.17], [8.711, 2.488, 23.284], [1.71, 7.741, 23.288], [3.064, 0.325, 16.96], [3.702, 5.343, 20.054], [-0.039, 5.078, 22.185], [5.212, 9.21, 21.892], [3.462, 5.077, 22.183], [6.961, 1.192, 23.655], [6.934, 4.0, 17.92], [6.961, 5.075, 22.183], [1.709, 6.491, 21.704], [1.711, 2.488, 23.28], [6.962, 10.326, 22.181], [3.46, 3.634, 23.708], [5.117, 8.137, 14.828], [4.22, 4.987, 12.724], [8.759, 2.828, 17.657], [4.673, 6.846, 11.741], [6.929, 7.924, 19.781], [1.721, 3.229, 17.754], [5.348, 5.461, 17.881], [1.625, 9.5, 16.075], [1.699, 1.443, 19.302], [1.821, 4.162, 15.335], [0.043, 8.316, 16.462], [0.004, 4.291, 18.257], [8.963, 0.23, 14.736], [1.024, 9.999, 14.311], [3.292, 2.729, 15.251], [9.554, 1.525, 16.201], [6.591, 9.344, 14.532], [0.711, 3.63, 11.954], [4.497, 1.573, 16.184], [5.428, 0.14, 17.998], [6.958, 3.812, 15.876], [8.464, 5.497, 17.865], [3.057, 8.151, 16.544]]}, "notes_on_the_results": {"known_limit": "Where our DFT code holds a lanthanide's 4f shell in the core, it uses pslibrary's PAW files with an added f projector. That projector was set by agreement with VASP, so a repeat in VASP isn't wholly independent. "}, "run_times": ["melt and quench of 2 cells with the learned potential PET-MAD, 64 runs (167 atoms): 2,020 to 5,222 s each on 4 vCPUs (AMD EPYC, Intel Xeon).", "r²SCAN relaxation in our DFT code, 128 runs (167 atoms): 122 to 805 s each on 16 vCPUs (AMD EPYC, Intel Xeon).", "HSE06 single point in our DFT code, 4 runs (167 atoms): 458 to 646 s each on 16 vCPUs (AMD EPYC)."]}